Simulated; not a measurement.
{"material": "A free film of tetragonal (P4₂/nmc) HfO2 with (110) faces, 6 layers of cations thick, at +1.5% biaxial strain, bare", "series": ["A free film of tetragonal (P4₂/nmc) HfO2 with (110) faces, 6 layers of cations thick, bare. What changes is the strain.", "A free film of HfO2 with faces that come from the fluorite cube's {100}, 6 layers of cations thick, at +1.5% biaxial strain, bare. What changes is the phase and its face.", "A free film of a compound in the phase tetragonal (P4₂/nmc) with (110) faces, 6 layers of cations thick, at +1.5% biaxial strain, bare. What changes is the compound."], "method": "Plane-wave PAW DFT in VASP 6.6.1, with static nuclei and a 600 eV cutoff, on a neutral periodic film of Hf12O24 with 14 Å of vacuum and a dipole correction. It was cut from the crystal's r²SCAN+rVV10 structure (indexed on a cell of 3.565, 3.565 and 5.157 Å at 90.0°, 90.0° and 90.0°), with a face of 5.118 × 5.234 Å at 90.0°. Energies are on a 2×2 k-mesh that is shifted off Γ. Levels are on a 2×2 one with Γ, which can miss a band's edge, and so are HSE06's energies, as differences from r²SCAN+rVV10's. One-shot HSE06 is HSE06's energy and levels on r²SCAN+rVV10's orbitals, without self-consistency. There is no vibrational energy, substrate or electrode. The learned potential PET-MAD, with an electrostatic term of ours, relaxed 158 arrangements of a face on 1 cut between the layers of cations, with the inside held, and then 63 whole films. It also relaxed 27 starts made from the forms that like films take at another thickness or strain, in a smaller cell or in a like compound. With steps from PET-MAD, r²SCAN+rVV10 relaxed 9 structures, and this is the lowest that keeps the phase. The others ended -1.02, -1.05, -1.05, -1.11, -1.25, -1.32, -2.43 and -2.78 eV from it. No larger cell was searched, and no other phase unless this film or a like one fell into it. It was held to the symmetry that it was cut with. The other functionals' values are single points on that structure and on its crystal's. By our own marks, a film keeps its phase if at most a twentieth of its middle layers' bonds break, as few are new, and as vectors they lie within 0.3 Å of the crystal's on average, and keep 40% of the differences between their lengths. A bond that moves by over 1.2 Å counts as broken.", "known_errors": ["r²SCAN+rVV10's bare surface energies, as means over Wulff shapes, against 17 measured on oxides, nearly all by calorimetry on powders: 28% off on average (our mark is 25%), and 7 are too large in size; the changes between them are 79% off (mark 50%), and 37 of 49 go the right way. This missed our marks. The measurements disagree too: monoclinic ZrO2 has 3.45 J/m² by its heat of solution (Radha et al., 2009), and 1.93 by that of adsorbing water (Drazin and Castro, 2015).", "r²SCAN+rVV10's shifts of the outer atoms, against 18 from diffraction on TiO2, Al2O3, MgO and ZnO: 64% off on average (our mark is 40%), and 12 are too large in size; 16 of 18 have the right sign. This missed our marks.", "The crystals' ionisation energies in HSE06, one-shot or self-consistent, against 9 from photoemission on oxides and GaN: 7% off on average (our mark is 10%), and 3 are too large in size; the changes between them are 71% off (mark 50%), and 24 of 27 go the right way. This missed our marks.", "A search with twice the effort, from another seed, found a lower form, by over 0.02 J/m², in 0 of 40 bare films that keep their phase. The largest gain was 0.00 J/m², or 0% of their mean surface energy.", "The records give the forms so found, but a film with no such start may have missed as much.", "In PBEsol, Quantum ESPRESSO's energies for each area differ from VASP's by 1.1% on average, in 82 of our bare films.", "On average over the 348 of our bare HfO2 films that had both, one-shot HSE06 differs from self-consistent HSE06 by 0.3% in the energy for each area, +0.05 eV (+0.6%) in the ionisation energy and +0.13 eV (+2.5%) in the gap.", "Another code, our DFT code, with its own PAW files, puts the polar, antipolar and tetragonal crystals' r²SCAN+rVV10 energies over the monoclinic's within 2.1 meV per cation of VASP's, and within 3.5%."], "thickness_at_the_crystal's_density_nm": 1.5, "r²SCAN+rVV10_phase": "Of the 48 bonds that its middle has as cut, it has broken 0, and it has made 0 new. As vectors they lie 0.15 Å from the crystal's, and have 99% of the differences between their lengths. The coordination there is 6.2. So it keeps its phase, but only while its symmetry is held. Without its symmetry, the lowest film that was found lies 2.78 eV a cell (231 meV per cation) lower in r²SCAN+rVV10, at the same lattice. Of the 48 bonds that that one's middle has as cut, it has broken 9, and it has made 0 new. As vectors they lie 0.81 Å from the crystal's, and have 20% of the differences between their lengths. The coordination there is 6.6. So it has left its phase, as it was cut. Of the compound's crystals that we calculated, each turned and strained to fit, the nearest to its middle is monoclinic (P2₁/c), with the atoms a root-mean-square 0.08 Å off, and the next is non-polar orthorhombic (Pbcn), at 0.38 Å.", "energies": {"about": "The film's energy over that of its crystal under the same strain, for the area of its two faces, so it's their mean.", "surface_energy_J_per_m2": {"r²SCAN+rVV10": 2.379, "r²SCAN": 2.105, "PBEsol": 2.018, "LDA": 2.331, "one-shot HSE06": 1.973, "HSE06": 1.97, "spread_as_percent_of_the_main_value": 17}, "the_compound's_usual_phase": "monoclinic (P2₁/c)", "the_film's_energy_over_that_phase's_crystal_meV_per_cation": {"r²SCAN+rVV10": 811.2, "r²SCAN": 746.0, "PBEsol": 717.4, "LDA": 809.9, "one-shot HSE06": 722.2, "HSE06": 720.7}, "its_own_crystal's_part_of_that_meV_per_cation": {"r²SCAN+rVV10": 148.2, "r²SCAN": 159.3, "PBEsol": 155.1, "LDA": 160.3, "one-shot HSE06": 172.3, "HSE06": 171.7}}, "r²SCAN+rVV10_stress": {"about": "The film's stress beyond its crystal's, as the mean of its two faces. It's positive where a face would shrink, and x is along the cell's first axis.", "surface_stress_N_per_m": {"xx": 3.87, "yy": 6.77, "xy": 0.02}, "the_crystal's_own_GPa": {"xx": 7.65, "yy": 5.21, "xy": 0.0}}, "levels_eV": {"the_top's_vacuum_over_the_bottom's": {"r²SCAN+rVV10": 0.0, "r²SCAN": 0.0, "PBEsol": 0.0, "LDA": 0.0, "HSE06": 0.0}, "about_the_edges": "Against the vacuum beside each face. The film's own edges are its last filled and first empty levels, wherever in the film they lie. The crystal's edges are those of the bulk, placed by the mean potential at the middle layers' cations, so they leave out surface states and confinement.", "the_film's_own_edges": {"r²SCAN+rVV10": {"top": {"ionisation_energy": 7.29, "electron_affinity": 3.52}, "bottom": {"ionisation_energy": 7.29, "electron_affinity": 3.52}, "gap": 3.76}, "one-shot HSE06": {"top": {"ionisation_energy": 8.06, "electron_affinity": 3.02}, "bottom": {"ionisation_energy": 8.06, "electron_affinity": 3.02}, "gap": 5.03}, "HSE06": {"top": {"ionisation_energy": 8.0, "electron_affinity": 3.1}, "bottom": {"ionisation_energy": 8.0, "electron_affinity": 3.1}, "gap": 4.9}}, "the_crystal's_edges": {"r²SCAN+rVV10": {"top": {"ionisation_energy": 8.15, "electron_affinity": 3.0}, "bottom": {"ionisation_energy": 8.15, "electron_affinity": 3.0}, "gap": 5.15}, "one-shot HSE06": {"top": {"ionisation_energy": 8.85, "electron_affinity": 2.52}, "bottom": {"ionisation_energy": 8.85, "electron_affinity": 2.52}, "gap": 6.33}, "HSE06": {"top": {"ionisation_energy": 8.85, "electron_affinity": 2.64}, "bottom": {"ionisation_energy": 8.85, "electron_affinity": 2.64}, "gap": 6.21}}}, "r²SCAN+rVV10_structure": {"about": "Coordinations are Hoppe's effective ones, with their weighted bond lengths. An anion's charge is Bader's, with its hydrogens'. A face's anions are those down to 1.2 Å under its outer layer of cations.", "space_group_within_0.05_A": "P222_1", "its_cut_leaves_two_like_faces": true, "the_crystal": {"coordination": 6.4, "bond_A": 2.141, "bader_charge_e": 2.67, "anions": ["8 O on 4 cations at 2.23 Å, -1.33 e"]}, "layers_of_cations_from_the_top": {"coordination": [5.0, 6.1, 6.2, 6.2, 6.1, 5.0], "bond_A": [2.084, 2.143, 2.139, 2.139, 2.143, 2.084], "bader_charge_e": [2.6, 2.67, 2.66, 2.66, 2.67, 2.6]}, "spacings_between_them_A": [2.561, 2.533, 2.521, 2.533, 2.561], "their_changes_from_the_crystal's_percent": [2.2, 1.1, 0.6, 1.1, 2.2], "each_face's_anions_and_any_foreign_ones_inside": {"top": ["2 O on 2 cations at 2.05 Å, -1.27 e", "2 O on 4 cations at 2.25 Å, -1.34 e"], "bottom": ["2 O on 2 cations at 2.05 Å, -1.27 e", "2 O on 4 cations at 2.25 Å, -1.34 e"]}, "cell_A": [[5.118, 0.0, 0.0], [0.0, 5.234, 0.0], [0.0, 0.0, 28.5]], "fractional_positions": {"O": "0.7487 0.2451 0.7552; 0.2513 0.7549 0.7552; 0.2520 0.2719 0.6901; 0.7480 0.7281 0.6901; 0.2304 0.7814 0.6669; 0.7696 0.2186 0.6669; 0.7573 0.7943 0.5947; 0.2427 0.2057 0.5947; 0.7605 0.3084 0.5824; 0.2395 0.6916 0.5824; 0.2500 0.2999 0.5000; 0.2500 0.8192 0.5000; 0.7500 0.1808 0.5000; 0.7500 0.7001 0.5000; 0.7395 0.3084 0.4176; 0.2605 0.6916 0.4176; 0.7427 0.7943 0.4053; 0.2573 0.2057 0.4053; 0.2696 0.7814 0.3331; 0.7304 0.2186 0.3331; 0.2480 0.2719 0.3099; 0.7520 0.7281 0.3099; 0.7513 0.2451 0.2448; 0.2487 0.7549 0.2448", "Hf": "0.5000 0.5000 0.7258; 0.0000 0.0000 0.7202; 0.5000 0.0000 0.6341; 0.0000 0.5000 0.6322; 0.0000 0.0000 0.5464; 0.5000 0.5000 0.5421; 0.0000 0.5000 0.4579; 0.5000 0.0000 0.4536; 0.5000 0.5000 0.3678; 0.0000 0.0000 0.3659; 0.5000 0.0000 0.2798; 0.0000 0.5000 0.2742"}}, "run_times": ["a crystal's r²SCAN+rVV10 relaxation in VASP, with steps from PET-MAD, 6 runs (12 atoms): 264 to 519 s each on 8 vCPUs (AMD EPYC).", "a crystal's r²SCAN+rVV10 relaxation in VASP, with steps from PET-MAD, 4 runs (12 to 24 atoms): 251 to 482 s each on 16 vCPUs (AMD EPYC).", "a search of the faces with the learned potential PET-MAD, 2 runs (36 atoms): 319 to 750 s each on 16 vCPUs (AMD EPYC).", "a film's r²SCAN+rVV10 relaxation in VASP, with steps from PET-MAD, 15 runs (36 atoms): 544 to 2,256 s each on 16 vCPUs (AMD EPYC, Intel Xeon).", "relaxations with the learned potential PET-MAD, 4 runs (36 atoms): 66 to 112 s each on 8 vCPUs (AMD EPYC, Intel Xeon).", "a film's single points in VASP, in r²SCAN+rVV10, r²SCAN, PBEsol and the LDA, with Bader's charges by critic2 (36 atoms): 458 s on 16 vCPUs (Intel Xeon).", "a film's one-shot HSE06 single point in VASP, after one in r²SCAN+rVV10 (36 atoms): 306 s on 16 vCPUs (AMD EPYC).", "a film's HSE06 single point in VASP, after one in r²SCAN+rVV10 (36 atoms): 1,320 s on 32 vCPUs (Intel Xeon).", "a crystal's single points in VASP, in r²SCAN+rVV10, r²SCAN, PBEsol and the LDA, with Bader's charges by critic2, 3 runs (12 atoms): 136 to 288 s each on 8 vCPUs (AMD EPYC).", "a crystal's one-shot HSE06 single point in VASP, after one in r²SCAN+rVV10, 4 runs (12 atoms): 97 to 157 s each on 8 vCPUs (AMD EPYC).", "a crystal's HSE06 single point in VASP, after one in r²SCAN+rVV10, 2 runs (12 atoms): 391 to 567 s each on 16 vCPUs (AMD EPYC, Intel Xeon).", "a crystal's HSE06 single point in VASP, after one in r²SCAN+rVV10, 2 runs (12 atoms): 583 to 947 s each on 32 vCPUs (AMD EPYC).", "a crystal's single points in VASP, in r²SCAN+rVV10, r²SCAN, PBEsol and the LDA, with Bader's charges by critic2 (12 atoms): 176 s on 16 vCPUs (AMD EPYC)."]}